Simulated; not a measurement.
{"formula": "ZrFeAl", "space_group": "Amm2", "property": "magnetic ground state among collinear orders", "method": {"name": "r²SCAN", "program": "dft", "known_error": "On metals of V to Ni other than oxides and halides in our tests, it told rightly whether a magnet has a net moment or is an antiferromagnet in 82 of 96, made strong magnets' net moments 14% too large on average, and gave moments to 13 of 22 that have no magnetic order. Its competing phases and elements may have used any of our builds. Put on one zero, their energies agreed within 0.13 meV per atom in nine of ten, but about one magnetic run in fifty ended in another state."}, "notes": ["The moments are spins alone, and a site's is that within a sphere whose radius is about 0.4 of its atom's shortest bond.", "A label such as Zr1 counts that element's sites, in the structure's order.", "The polarisation is averaged over about 0.1 eV.", "Moments that are too large can reverse the polarisation's sign, as they do in iron.", "r²SCAN puts the magnetic metals Cr, Fe and Co too low in energy beside many of their compounds, so one that has been made can seem unstable, most of all where that element is among its competing phases.", "In our tests r²SCAN made most magnetic metals' net moments too large, a few by over half. A weak moment can be several times too large, and even a large one may not be real."], "caution": "Some of these results are doubtful; see the notes after them.", "structure": {"cell": {"a": 8.466, "b": 5.165, "c": 8.872}, "sites": [["Zr", "4c", 0.1802, 0, 0], ["Zr", "4c", 0.3055, 0, 0.3339], ["Fe", "2a", 0, 0, 0.4983], ["Fe", "2b", 0.5, 0, 0.834], ["Fe", "4d", 0, 0.2403, 0.2557], ["Al", "4c", 0.2419, 0, 0.6733], ["Al", "4e", 0.5, 0.2451, 0.078]], "relaxed_in": "r²SCAN", "starting_structure": "a calculated one from the Materials Project"}, "values": {"magnetic_order": "ferrimagnetic", "kind_of_order_is_decided_in_this_method": false, "net_moment_μB_per_formula_unit": 0.49, "magnetisation_T": 0.12, "site_moments_μB": {"Zr1": -0.56, "Zr2": -0.21, "Fe1": 2.52, "Fe2": -2.5, "Fe3": 2.46}, "spin_polarisation_at_fermi_level_percent": 21, "list_of_orders": [{"order": "the ground state's order (spins opposed in none of the Fe1–Fe3 pairs at 2.48 Å, none at 2.65 Å and all of the Fe2–Fe3 pairs at 4.49 Å)", "energy_meV_per_magnetic_atom": -11.7}, {"order": "spins opposed in none of the Fe1–Fe3 pairs at 2.48 Å, none at 2.65 Å and half of the Fe2–Fe3 pairs at 4.49 Å", "energy_meV_per_magnetic_atom": -11.7}, {"order": "parallel spins on Fe1, Fe2 and Fe3 with Zr1 opposed", "energy_meV_per_magnetic_atom": 0}, {"order": "spins opposed in all of the Fe1–Fe3 pairs at 2.48 Å, none at 2.65 Å and none of the Fe2–Fe3 pairs at 4.49 Å", "energy_meV_per_magnetic_atom": 196}]}, "ground_state": {"method": "r²SCAN", "program": "dft", "energy_above_hull_meV_per_atom": 9}, "notes_on_the_results": {"notes": ["By their coarse meshes of k-points, the list's energies can be several meV off.", "The magnetic order is undecided, since the lowest states are too close to rank with confidence. One of them has opposed spins and no net moment, and the values are for another. Spins are parallel out to 4.48 Å, and opposed in all of the Fe2–Fe3 pairs at 4.49 Å and in none of the Fe1–Fe1 pairs at 5.13 Å.", "This is the lowest state found from 18 collinear starts. The list's distances and energies, per Fe, are from rougher runs with fewer k-points, on the structure relaxed from parallel spins. With the two compared states relaxed and with the full k-points, this state lies 13.0 meV per Fe below the state whose large Fe spins are parallel. The list leaves out further states, from +93 up."]}}